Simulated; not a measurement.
{"formula": "MgFe4Ge6", "space_group": "I-42m", "property": "relaxed structure and formation energy", "method": {"name": "r²SCAN", "program": "dft", "known_error": "On magnetic metals in our tests, it missed measured formation enthalpies by 0.08 eV per atom and volumes by 2% on average. Its competing phases and elements may have used any of our builds. Put on one zero, their energies agreed within 0.13 meV per atom in nine of ten, but about one magnetic run in fifty ended in another state."}, "notes": ["A learned potential took the relaxation's first steps, and DFT finished it. No distortion of lower symmetry was looked for, except any that an order of spins or orbitals brings, so the crystal may be unstable against one.", "The hull is built from a list of measured and predicted phases of these elements, in the same method. Most of those were relaxed by a learned potential and then loosely by DFT, which in a few left the potential's cell as it was.", "In our tests the cohesive energies of 22 transition metals missed by 0.4 eV per atom on average, and a compound carries its elements' errors in proportion.", "A label such as Ge1 counts that element's sites, in the structure's order.", "The formation energy is relative to hcp Mg, ferromagnetic bcc Fe and diamond Ge.", "Our list of phases has no other structure of this formula, so none was compared.", "r²SCAN puts the magnetic metals Cr, Fe and Co too low in energy beside many of their compounds, so one that has been made can seem unstable, most of all where that element is among its competing phases. In our tests, the formation energies of CoSb, Co₂P, Zr₂Co, HfCo₂, FeGe, FeSi and Cr₃Si lay about 0.1 to 0.2 eV per atom above measured ones, but those of Pt's alloys with Cr or Fe (CrPt₃, FePt, FePt₃ and Fe₃Pt) lay about as far below.", "r²SCAN can give a metal moments that are too large, or that the real one lacks, and can choose the wrong order."], "caution": "Some of these results are doubtful; see the notes after them.", "values": {"formation_energy_eV_per_atom": 0.054, "energy_above_hull_meV_per_atom": 138, "cohesive_energy_eV_per_atom": 3.91, "band_gap_eV": 0.0, "states_at_fermi_level_per_eV_per_atom": 0.13, "unenhanced_sommerfeld_coefficient_mJ_per_K2_per_mol_of_atoms": 0.32, "density_g_per_cm3": 6.76, "volume_Å3_per_atom": 15.25, "magnetic_order": "antiferromagnetic", "kind_of_order_is_decided_in_this_method": true, "net_moment_μB_per_formula_unit": 0.0, "dimensions_of_bonding": 3, "is_polar": false, "nearest_neighbours_Å": {"Fe–Ge": 2.32, "Mg–Fe": 2.99}, "neighbours": {"Mg": "4 Fe at 2.99 Å and 12 Ge (4 at 2.99, 4 at 3.07 and 4 at 3.38 Å)", "Fe": "6 Ge (1 at 2.32, 4 at 2.40 and 1 at 2.59 Å), 3 Fe (2 at 2.49 and 1 at 2.88 Å) and 1 Mg at 2.99 Å", "Ge1": "4 Fe at 2.40 Å, 4 Ge at 2.94 Å and 2 Mg at 3.07 Å", "Ge2": "4 Fe (1 at 2.32, 2 at 2.40 and 1 at 2.59 Å), 7 Ge (2 at 2.94, 1 at 3.05 and 4 at 3.28 Å) and 2 Mg at 2.99 and 3.38 Å"}, "lowest_mixture_of_other_formulas": [{"formula": "Fe3Ge", "space_group": "Pm-3m", "share_of_atoms": 0.485, "formation_energy_eV_per_atom": -0.075, "structure_is_from": "the Materials Project"}, {"formula": "Ge", "share_of_atoms": 0.379}, {"formula": "Mg2Ge", "space_group": "Fm-3m", "share_of_atoms": 0.136, "formation_energy_eV_per_atom": -0.351, "structure_is_from": "the Materials Project"}], "energy_above_that_mixture_meV_per_atom": 138}, "structure": {"cell": {"a": 6.137, "c": 8.912}, "sites": [["Mg", "2a", 0, 0, 0], ["Fe", "8i", 0.1659, 0.1659, 0.4198], ["Ge", "4c", 0, 0.5, 0], ["Ge", "8i", 0.1755, 0.1755, 0.7107]], "relaxed_in": "r²SCAN", "before_relaxation": {"source": "a guess, made by putting other elements into another crystal's structure, and relaxing or resizing it with learned potentials", "space_group": "I-42m", "cell": {"a": 6.126, "c": 8.859}, "sites": [["Mg", "2a", 0, 0, 0], ["Fe", "8i", 0.1725, 0.1725, 0.4224], ["Ge", "4c", 0, 0.5, 0], ["Ge", "8i", 0.1717, 0.1717, 0.7094]]}}, "notes_on_the_results": {"notes": ["The states at the Fermi level are averaged over about 0.1 eV. Its bands overlap so little that this average may be what gives it most of them, so they and the Sommerfeld coefficient are only rough.", "The relaxed crystal is itself among the listed phases, one built by analogy with a form of MgCo₄Ge₆.", "In its magnetic order, a distortion strains the crystal by up to 0.4% and shifts atoms by up to 0.02 Å, which is averaged out in the structure that is given.", "Any gap is under 0.05 eV, as the valence and conduction bands touch or nearly do. They are at most 0.01 eV apart."]}, "run_times": {"relaxation_and_ground_state": ["The learned potential PET-OMat, first guess at the structure, which DFT may not use (11 atoms): 8 s on 4 vCPUs (Intel Xeon).", "r²SCAN single point, 8 runs (11 atoms): from 11 s (200 k-points, light settings) to 36 s (200 k-points, spin-polarised, light settings) on 4 vCPUs (AMD EPYC), summing to 3.2 min.", "r²SCAN single point, 16 runs (spin-polarised): from 10 s (22 atoms, 100 k-points, light settings) to 42 s (22 atoms, 108 k-points, light settings) on 16 vCPUs, summing to 5.0 min.", "r²SCAN relaxation, 6 runs (spin-polarised): from 16 s (11 atoms, 6×6×6 k-mesh, 6 steps) to 47 s (11 atoms, 6×6×6 k-mesh, 9 steps) on 16 vCPUs (AMD EPYC), summing to 3.0 min.", "r²SCAN single point with band energies, 3 runs (22 atoms, 256 k-points, spin-polarised): from 61 s (bands at 10 k-points) to 89 s (bands at 140 k-points) on 16 vCPUs, summing to 3.6 min.", "Together these used 3.3 vCPU-hours."]}}